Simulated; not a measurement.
{"formula": "Ba2H3F", "space_group": "Pmc2_1", "property": "effective masses", "method": {"name": "r²SCAN without spin–orbit coupling or phonons, as the bare bands' conductivity masses, averaged over each edge's carriers at 300 K", "program": "The DFT code and BoltzTraP2 26.3.1", "known_error": "We have no test on bands as narrow as its holes', whose masses depend strongly on the functional, and whose real carriers often hop as small polarons, while in our tests the electrons' masses of 12 semiconductors were 8% off HSE06's."}, "notes": ["A carrier's mass is the harmonic mean over directions.", "The distance to the next band is the least at one k-point, among the states within 0.1 eV of the edge.", "Coordinates of k are in the reciprocal axes of the conventional cell.", "The remaining notes are on the crystal's structure and ground state.", "The gap in r²SCAN is typically 20 to 30% too narrow, by our tests."], "values": {"electron_mass_mₑ": 1.0, "electron_masses_by_direction_mₑ": {"along a": 0.86, "along c": 0.92, "along b": 1.4}, "electron_density_of_states_mass_mₑ": 1.6, "effective_density_of_conduction_states_at_300_K_per_cm3": 5.1e+19, "conduction_bottom_at": "near k = (0, 0.5, 0.41)", "distance_to_the_next_conduction_band_eV": 0.0, "hole_mass_mₑ": 3.3, "hole_masses_by_direction_mₑ": {"along a": 1.7, "along c": 5.6, "along b": 8.6}, "hole_density_of_states_mass_mₑ": 5.3, "effective_density_of_valence_states_at_300_K_per_cm3": 3e+20, "valence_top_at": "zone-boundary point k = (0, 0.5, 0)", "distance_to_the_next_valence_band_eV": 0.0}, "structure": {"cell": {"a": 4.058, "b": 7.889, "c": 6.715}, "sites": [["Ba", "2a", 0, 0.1286, 0], ["Ba", "2b", 0.5, 0.3647, 0.4908], ["H", "2a", 0, 0.1828, 0.3846], ["H", "2a", 0, 0.4256, 0.7796], ["H", "2b", 0.5, 0.318, 0.1013], ["F", "2b", 0.5, 0.0768, 0.7117]], "relaxed_in": "r²SCAN", "starting_structure": "a calculated one from the Alexandria database"}, "ground_state": {"method": "r²SCAN", "program": "dft", "energy_above_hull_meV_per_atom": 19, "magnetic_order": "none"}, "run_times": {"this_property": ["r²SCAN single point with band energies, 2 runs (12 atoms, 54 k-points): 9 s (bands at 2 k-points) and 22 s (bands at 54 k-points) on 4 vCPUs (Intel Xeon).", "r²SCAN single point with band energies, 5 runs (12 atoms, 54 k-points): from 7 s to 22 s (both of those: bands at 320 k-points) on 16 vCPUs, summing to 69 s.", "BoltzTraP2, band interpolation and Boltzmann transport (12 atoms, 7 bands, 801 irreducible k-points): 22 s on 4 vCPUs (AMD EPYC).", "Together these used 22 vCPU-minutes."]}}